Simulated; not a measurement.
{"guest": "F", "face": "TiSi(210)", "about": "F on the face and between the atoms under it. That bears on whether it gathers at the face of a growing film of TiSi, or is buried in it. The face was cut from the crystal with a = 6.52, b = 3.63, c = 4.99 Å, with Si and Ti outermost.", "coverage": "10 F atoms in the cell, or 10.3 on each nm². One goes under the face while the others stay on their sites.", "method": "Plane-wave PAW DFT in VASP 6.6.1, with its usual datasets at 450 eV. rev-vdW-DF2 made the structures, from the proposals of the learned potential PET-MAD. RPBE, BEEF-vdW and r²SCAN+rVV10 are single points on those, with all lengths scaled to each one's own lattice. The face is an ideal one, in a small cell with no other defect, and energies are electronic unless they say otherwise. The slab is Ti40Si40, 10.6 Å thick with its lowest 24 atoms held, in a cell of 0.97 nm² by 24 Å. Its k-mesh is 2×2 shifted for structures and 3×4 shifted for energies, which are extrapolated from a Gaussian smearing of 0.2 eV, and have a dipole correction. The slab's runs have no spin, and each state was tested for a magnet from one start in rev-vdW-DF2. Against rev-vdW-DF2's, lengths are +1.0% in RPBE, +0.1% in BEEF-vdW, -0.2% in r²SCAN+rVV10. A depth is measured from the surface that a ball of radius 4 Å traces as it rolls over the film's nuclei. An atom is on the face where that is negative, shallow down to 2.15 Å, and deep from there to 4.3 Å.", "search": "PET-MAD relaxed 64 layers on the lone atom's sites, and DFT 4 of them. The layer is the lowest whose atoms all stay apart and on the face. The atom that goes under is PET-MAD's most weakly bound, among those whose removal moves no other by over 0.9 Å, if there are any. PET-MAD relaxed 480 starts of that atom, on the face and under it, and found 60 minima that leave the other atoms on their sites. DFT relaxed the lowest few of each zone, and also started in up to three shallow holes where PET-MAD has no minimum. A zone's state is the lowest that ended there. Any structure in which whole planes of the film had slid was set aside, even if lower, since these values are for the unfaulted film. PET-MAD then tried 192 bands between near minima, and 96 pushes of the atom. A top is the highest saddle that DFT converged on the lowest route that was found between two states, and was followed down on both sides. A route may begin at any site on the face whose depth is less than −0.8 Å, since moves along the face are taken to be easier. A lower state or route may exist, and a hop this near the face needn't have the bulk's barrier. Last, as a test, each buried state with a film atom over 0.6 Å off its clean site was shaken at random, by about 0.08 Å an atom, and relaxed again. One such shake can miss an unstable state.", "known_errors": ["Our check against measurements, mostly quoted ones, had only lone atoms in pure metals, with no halogen and only two on a lattice site. It added the interstitials' zero-point energies. For the deepest H's energy against the enthalpy of solution in the bulk, in 14 cases (H), rev-vdW-DF2 was off by a mean 0.11 eV (24% of their mean size), and by 21% in the changes between them, which met our mark. The first figure is 42% in RPBE, 52% in BEEF-vdW and 23% in r²SCAN+rVV10. For the face's state against the deepest, beside the enthalpy of segregation, in 15 cases (C, S, Si and H), rev-vdW-DF2 was off by a mean 0.29 eV (23% of their mean size), and by 56% in the changes between them, which missed our mark. The first figure is 25% in RPBE, 25% in BEEF-vdW and 30% in r²SCAN+rVV10. Those on a lattice site were off by 0.70 eV (50%) and 0.75 eV (79%), against measurements that we had marked beforehand as weak.", "For the barriers against measured ones, most of which are of diffusion in the bulk and were set beside the inner hop's, in 15 cases (C, H, N and O), rev-vdW-DF2 was off by a mean 0.24 eV (18% of their mean size), and by 34% in the changes between them, which missed our mark. The first figure is 17% in RPBE, 19% in BEEF-vdW and 19% in r²SCAN+rVV10.", "In random samples, the differences between a case's states and tops moved by a mean 0.01 eV (1% of their mean size) and at most 0.10 eV, in 174 cases, with two more k-points each way in rev-vdW-DF2. Lone atoms' formation energies then moved by a mean 0.01 eV (1% of their mean size) and at most 0.14 eV, in 171 cases. The Bader charges' grid wasn't tested.", "Our DFT code, a second code with its own datasets, differed on the energies between states and tops by a mean 0.02 eV (1% of their mean size) and at most 0.14 eV, in 122 cases, and in r²SCAN+rVV10 by a mean 0.02 eV (1% of their mean size) and at most 0.15 eV, in 122 cases. It didn't repeat the formation energies.", "On lattice sites, a larger slab moved those differences in rev-vdW-DF2 by a mean 0.11 eV (13% of their mean size) and at most 0.53 eV, in 18 cases, and the formation energies by a mean 0.09 eV (5% of their mean size) and at most 0.59 eV, in 20 cases.", "Between the atoms, a larger slab moved those differences in rev-vdW-DF2 by a mean 0.08 eV (4% of their mean size) and at most 0.37 eV, in 9 cases, and the formation energies by a mean 0.05 eV (4% of their mean size) and at most 0.20 eV, in 9 cases.", "With three times the starts, on the same potential, 1 of 119 states and 1 of 15 tops were new or over 0.05 eV lower."], "states": {"on the face": {"mean_formation_energy_eV": {"from": "HF less ½ H2, in the gas", "rev-vdW-DF2": -1.08, "RPBE": -0.76, "BEEF-vdW": -0.99, "r²SCAN+rVV10": -1.18, "range": "0.42 eV, 42% of their mean size", "signs": "agree"}, "in_rev-vdW-DF2": {"depth_Å": -1.74, "height_over_the_clean_face's_outermost_atoms_Å": 0.96, "nearest_neighbours_Å": {"Ti": [2.02, 2.12]}, "nearest_other_guest_Å": 2.52, "bader_charge_e": -0.71, "largest_move_of_a_film_atom_Å": 0.4, "strain_energy_of_the_film_without_its_guests_on_the_structures_mesh_eV": 2.49, "wavenumbers_cm-1": "168 238 395", "it_and_its_neighbours_Å": "F 0.00 0.00 0.96; Ti -1.24 0.95 -0.32; Ti 1.35 -0.30 -0.64; F 3.45 -3.65 1.06; F 0.73 -4.01 1.63; F -2.59 1.06 1.36; F -2.53 -2.46 1.03; F -4.42 -0.48 0.88; F -4.99 1.89 1.12; F 4.11 -1.23 1.31; F 2.26 4.36 1.65; F 1.80 -1.77 0.93"}}, "shallow": {"energy_over_that_on_the_face_eV": {"rev-vdW-DF2": 2.14, "RPBE": 2.36, "BEEF-vdW": 2.29, "r²SCAN+rVV10": 2.24, "range": "0.22 eV, 10% of their mean size", "signs": "agree"}, "in_rev-vdW-DF2": {"depth_Å": 0.73, "height_over_the_clean_face's_outermost_atoms_Å": -1.47, "nearest_neighbours_Å": {"Ti": [2.1, 2.13, 2.16, 2.24], "F": [2.43], "Si": [2.47, 2.5, 2.51]}, "nearest_other_guest_Å": 2.43, "bader_charge_e": -0.87, "largest_move_of_a_film_atom_Å": 0.51, "strain_energy_of_the_film_without_its_guests_on_the_structures_mesh_eV": 2.7, "wavenumbers_cm-1": "293 349 398", "it_and_its_neighbours_Å": "F 0.00 0.00 -1.47; Ti -0.08 2.00 -0.83; Ti 1.74 -0.03 -2.70; Ti -0.73 -1.35 0.05; Ti -1.40 -0.20 -3.21; F 0.53 0.56 0.83; Si 1.85 -0.39 0.11; Si -2.34 0.67 -0.91; Si 0.21 -2.25 -2.56; F -4.20 -0.12 1.12; F 4.29 -0.56 1.73; F 0.73 4.50 1.35; F -1.02 2.85 0.87; F 2.77 -3.77 1.08; F -3.53 2.29 1.38; F -0.90 -1.42 1.83; F 5.10 1.82 1.02"}}, "deep": {"energy_over_that_on_the_face_eV": {"rev-vdW-DF2": 2.44, "RPBE": 2.47, "BEEF-vdW": 2.51, "r²SCAN+rVV10": 2.52, "range": "0.08 eV, 3% of their mean size", "signs": "agree"}, "in_rev-vdW-DF2": {"depth_Å": 3.7, "height_over_the_clean_face's_outermost_atoms_Å": -4.18, "nearest_neighbours_Å": {"Si": [1.88], "Ti": [2.11, 2.19, 2.22]}, "nearest_other_guest_Å": 5.49, "bader_charge_e": -0.95, "largest_move_of_a_film_atom_Å": 0.64, "strain_energy_of_the_film_without_its_guests_on_the_structures_mesh_eV": 3.2, "wavenumbers_cm-1": "246 312 374", "it_and_its_neighbours_Å": "F 0.00 0.00 -4.18; Si 0.53 1.61 -4.98; Ti 1.05 -1.05 -5.68; Ti 0.49 0.17 -2.05; Ti -1.96 0.34 -5.15; F 0.74 -1.10 1.38; F -1.96 -1.44 1.66; F -0.74 -5.38 1.34; F -5.37 -0.04 1.05; F 3.80 2.02 0.93; F -3.14 -4.48 1.20; F 1.42 1.30 1.41; F 4.04 -2.19 1.75; F -0.94 0.95 1.14"}}}, "barriers": {"rates": "By transition-state theory for one atom, at kT/h over the highest in free energy of the top and the two states, with no tunnelling or count of equivalent paths. Only that atom vibrates, harmonically and as in rev-vdW-DF2, with modes under 50 cm⁻¹ raised to that. At a top it has the two modes across its own motion.", "°C": [200, 300, 400], "from the face to the shallow state": {"route": "PET-MAD's route has 4 saddles, of which DFT tried the highest 1.", "inward": {"barrier_eV": {"rev-vdW-DF2": 2.19, "RPBE": 2.36, "BEEF-vdW": 2.29, "r²SCAN+rVV10": 2.31, "range": "0.17 eV, 7% of their mean size"}, "rev-vdW-DF2_zero_point_change_to_the_top_eV": 0.0, "rev-vdW-DF2_prefactor_at_300_°C_per_s": "3.1e+12", "log10_rate_constant_per_s": {"rev-vdW-DF2": [-10.8, -6.7, -3.9], "RPBE": [-12.6, -8.2, -5.1], "BEEF-vdW": [-11.9, -7.7, -4.7], "r²SCAN+rVV10": [-12.1, -7.8, -4.8], "range": [1.8, 1.5, 1.2]}}, "outward": {"no_single_barrier_or_rate": "On PET-MAD the route passes a minimum 2.4 eV under this state, at a depth of -1.3 Å, from which it has to climb 1.0 eV. If it is that deep, it would hold the atom, and the top's height wouldn't give the time that this way takes.", "top_over_this_state_eV": {"rev-vdW-DF2": 0.05, "RPBE": -0.01, "BEEF-vdW": 0.01, "r²SCAN+rVV10": 0.07, "range": "0.08 eV, of values near zero"}}, "top_in_rev-vdW-DF2": {"depth_Å": 0.59, "height_over_the_clean_face's_outermost_atoms_Å": -1.26, "nearest_neighbours_Å": {"Ti": [2.07, 2.14, 2.14], "Si": [2.23], "F": [2.38]}, "nearest_other_guest_Å": 2.38, "bader_charge_e": -0.88, "largest_move_of_a_film_atom_Å": 0.53, "strain_energy_of_the_film_without_its_guests_on_the_structures_mesh_eV": 2.62, "wavenumbers_cm-1": "358 401", "it_and_its_neighbours_Å": "F 0.00 0.00 -1.26; Ti -0.27 2.01 -0.82; Ti 1.57 -0.05 -2.71; Ti -0.95 -1.39 0.07; Si 1.64 -0.43 0.19; F 0.47 0.56 1.01; F -4.42 -0.20 1.10; F 4.01 -0.54 1.71; F 0.57 4.47 1.35; F -1.23 2.85 0.88; F 2.64 -3.72 1.13; F -3.70 2.21 1.36; F -1.15 -1.41 1.85; F 4.92 1.78 0.99"}, "minima_on_its_two_sides_in_rev-vdW-DF2": {"outer": {"is": "with a further guest on another site", "depth_Å": -1.21, "eV_against_the_top_on_the_structures_mesh": -2.36}, "inner": {"is": "shallow", "depth_Å": 0.73, "eV_against_the_top_on_the_structures_mesh": -0.05}}}, "from the shallow state to the deep state": {"route": "PET-MAD's route has 18 saddles, of which DFT tried the highest 2.", "inward": {"no_single_barrier_or_rate": "In rev-vdW-DF2 on the structures' mesh, the route passes a minimum 2.31 eV under this state, at a depth of -1.2 Å, from which it has to climb 3.38 eV. That minimum would hold the atom, and the top's height wouldn't give the time that this way takes.", "top_over_this_state_eV": {"rev-vdW-DF2": 1.13, "RPBE": 0.77, "BEEF-vdW": 0.99, "r²SCAN+rVV10": 1.13, "range": "0.36 eV, 36% of their mean size"}}, "outward": {"no_single_barrier_or_rate": "In rev-vdW-DF2 on the structures' mesh, the route passes a minimum 2.42 eV under this state, at a depth of -1.2 Å, from which it has to climb 2.82 eV. That minimum would hold the atom, and the top's height wouldn't give the time that this way takes.", "top_over_this_state_eV": {"rev-vdW-DF2": 0.82, "RPBE": 0.66, "BEEF-vdW": 0.77, "r²SCAN+rVV10": 0.85, "range": "0.19 eV, 25% of their mean size"}}, "top_in_rev-vdW-DF2": {"depth_Å": 2.23, "height_over_the_clean_face's_outermost_atoms_Å": -3.03, "nearest_neighbours_Å": {"Si": [1.83], "Ti": [2.02, 2.12]}, "nearest_other_guest_Å": 4.77, "bader_charge_e": -0.95, "largest_move_of_a_film_atom_Å": 0.91, "strain_energy_of_the_film_without_its_guests_on_the_structures_mesh_eV": 4.33, "wavenumbers_cm-1": "317 397", "it_and_its_neighbours_Å": "F 0.00 0.00 -3.03; Si 1.23 -1.29 -3.45; Ti 0.33 1.60 -1.83; Ti -1.73 -1.22 -3.19; F 0.60 0.37 1.69; F -1.98 -0.11 1.66; F -0.82 -4.24 1.34; F 5.44 1.00 1.05; F 3.76 3.11 0.93; F -3.24 -3.41 1.18; F 1.34 2.70 1.50; F 3.93 -1.13 1.75; F -1.06 2.45 1.33"}, "minima_on_its_two_sides_in_rev-vdW-DF2": {"outer": {"is": "shallow", "depth_Å": 1.46, "eV_against_the_top_on_the_structures_mesh": -0.39}, "inner": {"is": "deep", "depth_Å": 3.4, "eV_against_the_top_on_the_structures_mesh": -0.78}}}}, "doubts": ["Some of these results are doubtful; see the notes after them."], "notes_on_the_results": {"doubts": ["The state on the face isn't the lowest that was found. A structure with one of the film's atoms moved by over 1.5 Å lies 0.77 eV lower, in rev-vdW-DF2 on the structures' mesh, and such structures weren't sought for themselves.", "The shallow state isn't the lowest that was found. A structure with one of the film's atoms moved by over 1.5 Å lies 2.85 eV lower, in rev-vdW-DF2 on the structures' mesh, and such structures weren't sought for themselves.", "The top before the shallow state has a minimum on its outer side that lies 0.18 eV under that side's state, so the barrier from there is that much higher."]}, "run_times": ["rev-vdW-DF2 single points on a crystal at several volumes in VASP (8 atoms): 549 s on 16 vCPUs (Intel Xeon).", "RPBE single points on a crystal at several volumes in VASP (8 atoms): 211 s on 16 vCPUs (Intel Xeon).", "BEEF-vdW single points on a crystal at several volumes in VASP (8 atoms): 566 s on 16 vCPUs (Intel Xeon).", "r²SCAN+rVV10 single points on a crystal at several volumes in VASP (8 atoms): 863 s on 16 vCPUs (AMD EPYC).", "a search with the learned potential PET-MAD, 12 runs (80 to 90 atoms): 18 to 6,737 s each on 16 vCPUs (AMD EPYC, Intel Xeon).", "rev-vdW-DF2 relaxation of a slab in VASP, with the learned potential PET-MAD choosing the steps, 25 runs (80 to 90 atoms): 752 to 5,810 s each on 16 vCPUs (AMD EPYC, Intel Xeon).", "rev-vdW-DF2 single point on a slab in VASP, with Bader's charges by critic2, 13 runs (80 to 90 atoms): 1,038 to 4,116 s each on 16 vCPUs (AMD EPYC, Intel Xeon).", "RPBE, BEEF-vdW and r²SCAN+rVV10 single points on a slab in VASP, 9 runs (80 to 90 atoms): 5,236 to 13,214 s each on 16 vCPUs (AMD EPYC, Intel Xeon).", "rev-vdW-DF2 test for spin in VASP (80 atoms): 1,394 s on 16 vCPUs (AMD EPYC).", "rev-vdW-DF2 test for spin, force constants of a guest, and single point without it in VASP, 8 runs (90 atoms): 2,457 to 9,301 s each on 16 vCPUs (AMD EPYC, Intel Xeon).", "rev-vdW-DF2 search for a saddle in VASP, with the learned potential PET-MAD choosing the steps, 10 runs (90 atoms): 759 to 3,329 s each on 16 vCPUs (AMD EPYC, Intel Xeon).", "rev-vdW-DF2 band between two minima in VASP, with the learned potential PET-MAD choosing the steps, 3 runs (90 atoms): 6,468 to 17,615 s each on 32 vCPUs (AMD EPYC).", "rev-vdW-DF2 relaxations from a saddle's two sides in VASP, with the learned potential PET-MAD choosing the steps, 4 runs (90 atoms): 1,631 to 5,289 s each on 16 vCPUs (AMD EPYC, Intel Xeon).", "rev-vdW-DF2 relaxation of a molecule, and its single points in four functionals, in VASP, 2 runs (2 atoms): 132 to 278 s each on 16 vCPUs (AMD EPYC, Intel Xeon)."]}